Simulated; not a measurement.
{"formula": "Rb5Fe3O6", "space_group": "I-42d", "property": "effective masses", "method": {"name": "r²SCAN+U without spin–orbit coupling or phonons, as the bare bands' conductivity masses, averaged over each edge's carriers at 300 K", "program": "The DFT code and BoltzTraP2 26.3.1"}, "notes": ["A carrier's mass is the harmonic mean over directions.", "The distance to the next band is the least at one k-point, among the states within 0.1 eV of the edge.", "A density-of-states mass is that of one band with both spins which would hold as many carriers.", "The moments are held in their order, which a real crystal may have lost at 300 K. Another order, even of nearly the same energy, can halve or double a heavy mass.", "These masses can depend strongly on the U, and with the same U two codes differed by a quarter in one of our tests. Real carriers in such a crystal may hop as small polarons, which are left out.", "The remaining notes are on the crystal's structure and ground state.", "In our tests on oxides, the gap in r²SCAN with a U missed measured ones by 0.5 eV on average, and was about as often too wide as too narrow.", "r²SCAN+U can choose the wrong magnetic order, or give one to a crystal that really has none."], "caution": "Some of these results are doubtful; see the notes after them.", "structure": {"cell": {"a": 8.668, "c": 14.775}, "sites": [["Rb", "4a", 0, 0, 0], ["Rb", "8c", 0, 0, 0.2446], ["Rb", "8d", 0.2856, 0.25, 0.125], ["Fe", "4b", 0, 0, 0.5], ["Fe", "8d", 0.7591, 0.25, 0.125], ["O", "8d", 0.971, 0.25, 0.125], ["O", "16e", 0.0777, 0.1581, 0.4253]], "relaxed_in": "r²SCAN+U (U = 2.5 eV on Fe)", "starting_structure": "a calculated one from the Materials Project"}, "values": {"electron_mass_mₑ": 0.81, "electron_masses_by_direction_mₑ": {"in the ab plane": 0.66, "along c": 1.5}, "electron_density_of_states_mass_mₑ": 0.51, "effective_density_of_conduction_states_at_300_K_per_cm3": 9.2e+18, "conduction_bottom_at": "Γ", "distance_to_the_next_conduction_band_of_its_spin_eV": 0.25, "distance_to_the_conduction_bottom_of_the_other_spin_eV": 0.45, "hole_mass_mₑ": 9.4, "hole_masses_by_direction_mₑ": {"in the ab plane": 14, "along c": 5.8}, "hole_density_of_states_mass_mₑ": 8.4, "effective_density_of_valence_states_at_300_K_per_cm3": 6.1e+20, "valence_top_at": "Γ", "distance_to_the_next_valence_band_of_its_spin_eV": 0.0, "distance_to_the_valence_top_of_the_other_spin_eV": 0.03}, "ground_state": {"method": "r²SCAN+U", "program": "dft", "energy_above_hull_meV_per_atom": 3, "magnetic_order": "ferrimagnetic"}, "notes_on_the_results": {"notes": ["Two bands of one spin meet at the valence top, to within 5 meV.", "The remaining notes are on the crystal's structure and ground state.", "The lowest calculated mixture of competing phases rests on the fitted energy of Fe, with which that metal's compounds are usually off by 0.1 eV for each of its atoms, and seldom by over 0.3. Alloys and other metal-rich compounds of Fe are left out in r²SCAN+U, and one of them might lower the mixture."], "on_the_method": {"known_error": "We have no test on magnets or on bands as narrow as its holes', whose masses depend strongly on the functional and the U, and whose real carriers often hop as small polarons."}}, "run_times": {"this_property": ["r²SCAN+U single point with band energies, 5 runs (28 atoms, 75 k-points, spin-polarised): from 39 s (bands at 18 k-points) to 6.3 min (bands at 320 k-points) on 16 vCPUs (AMD EPYC), summing to 16 min.", "BoltzTraP2, band interpolation and Boltzmann transport (28 atoms, 17 bands, 168 irreducible k-points): 5 s on 4 vCPUs (AMD EPYC).", "Together these used 4.2 vCPU-hours."]}}